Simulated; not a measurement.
{"formula": "CdZn2AsI3", "space_group": "Pm", "property": "electric field gradients and quadrupole couplings", "method": {"name": "r²SCAN+rVV10", "program": "dft", "known_error": "In our tests on 74 crystals, 83 quadrupole couplings of various elements lay typically 10% from the measured ones, and within 25% four times in five, though small ones can be far off."}, "notes": ["The gradients are for atoms at rest. Vzz is the tensor's principal value of largest size. A coupling is the size of eQVzz/h, for the isotope's tabulated quadrupole moment Q (Stone, IAEA, INDC(NDS)-0833, 2021). A site's number counts its element's sites in the structure's order.", "Spin–orbit coupling is left out, which can move the gradients at and beside I. In our tests it moved some heavy elements' by next to nothing, and Bi's in Bi₂Se₃ by over half.", "The remaining notes are on the crystal's structure and ground state.", "The gap in r²SCAN+rVV10 is typically 20 to 30% too narrow, by our tests."], "structure": {"cell": {"a": 7.02, "b": 4.234, "c": 7.631, "beta": 90.81}, "sites": [["Cd", "1a", 0, 0, 0], ["Zn", "1a", 0.4684, 0, 0.7325], ["Zn", "1b", 0.0285, 0.5, 0.583], ["As", "1a", 0.1323, 0, 0.6909], ["I", "1a", 0.6036, 0, 0.0533], ["I", "1b", 0.132, 0.5, 0.231], ["I", "1b", 0.6319, 0.5, 0.5566]], "relaxed_in": "r²SCAN+rVV10", "starting_structure": "a calculated one, made by putting other elements into a structure from the Materials Project or the Crystallography Open Database and relaxing it with the learned potential PET-OMat"}, "values": {"sites": {"Cd": {"Vzz_1e21_V_per_m2": -13.5, "asymmetry": 0.4}, "Zn1": {"Vzz_1e21_V_per_m2": -7.08, "asymmetry": 0.44, "isotope": "67Zn", "quadrupole_coupling_size_MHz": 20.9, "highest_NQR_line_MHz": 6.05}, "Zn2": {"Vzz_1e21_V_per_m2": -10.5, "asymmetry": 0.32, "isotope": "67Zn", "quadrupole_coupling_size_MHz": 31.0, "highest_NQR_line_MHz": 9.12}, "As": {"Vzz_1e21_V_per_m2": 3.67, "asymmetry": 0.37, "isotope": "75As", "quadrupole_coupling_size_MHz": 27.6, "highest_NQR_line_MHz": 14.1}, "I1": {"Vzz_1e21_V_per_m2": -38.5, "asymmetry": 0.52, "Vzz_axis": "along b", "isotope": "127I", "quadrupole_coupling_size_MHz": 640, "highest_NQR_line_MHz": 183}, "I2": {"Vzz_1e21_V_per_m2": -25.6, "asymmetry": 0.61, "Vzz_axis": "at 67° to its shortest bond (to Zn)", "isotope": "127I", "quadrupole_coupling_size_MHz": 425, "highest_NQR_line_MHz": 120}, "I3": {"Vzz_1e21_V_per_m2": -25.8, "asymmetry": 0.09, "Vzz_axis": "at 73° to its shortest bond (to Zn)", "isotope": "127I", "quadrupole_coupling_size_MHz": 429, "highest_NQR_line_MHz": 129}}}, "ground_state": {"method": "r²SCAN+rVV10", "program": "dft", "energy_above_hull_meV_per_atom": 13, "magnetic_order": "none"}, "notes_on_the_results": {"notes": ["By Löwdin's projections, I1's p orbital along the axis of Vzz holds 1.98 electrons, and the two across it 1.79 each on average; I2's p orbital along the axis of Vzz holds 1.94 electrons, and the two across it 1.82 each on average; I3's p orbital along the axis of Vzz holds 1.93 electrons, and the two across it 1.81 each on average. These counts move charge from anions to cations, so they compare only between sites with like neighbours, and to about 0.03 electron. In our tests an imbalance of under 0.2 electron followed the gradient poorly."]}, "run_times": {"this_property": ["r²SCAN+rVV10 single point with electric field gradients (7 atoms, 168 k-points): 50 s on 4 vCPUs (Intel Xeon).", "r²SCAN+rVV10 single point (7 atoms, 168 k-points): 56 s on 4 vCPUs (Intel Xeon).", "Together these used 7.1 vCPU-minutes."]}}